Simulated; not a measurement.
{"material": "SrZr₀.₇₅Ti₀.₂₅O₃/KTaO₃ on BaTiO₃(001)", "family": "junctions of perovskite oxides", "design": {"substrate": "BaTiO3", "face": "001", "first": "SrZr0.75Ti0.25O3", "second": "KTaO3"}, "junction": "SrZr₀.₇₅Ti₀.₂₅O₃/KTaO₃ on BaTiO₃(001)", "structure": "perovskite", "substrate": "BaTiO₃", "face": "(001)", "method": {"program": "dft", "version": "0.2.0 for most permittivities and relaxations of superlattices", "settings": "PAW at 520 eV. Each layer is relaxed in r²SCAN as a strained bulk crystal. Its band edges are those of a dielectric-dependent hybrid, which is PBE0 with its share of exact exchange set once to the inverse of the layer's electronic permittivity in r²SCAN. r²SCAN adds the shifts from a finer k-mesh and from spin–orbit coupling. The potentials at the atoms of an r²SCAN superlattice line up the two layers, whose middles are held while the interfaces relax, and the barriers are the mean of its two interfaces'."}, "check_against_measurements": {"summary": "The barrier for holes was compared with five measured junctions (Schafranek et al., 2011; Treske et al., 2015; Baniecki et al., 2017; Kim et al., 2019; Hoffmann et al., 2026), which are too few for a verdict. Two of the five are photoemission values that their authors think 0.3 and 0.4 eV too small, and two more junctions were left out since laboratories disagree. Its mean error was 0.58 eV in a value, more than the measured values' mean size of 0.34 eV, and 0.43 eV in a change between two junctions, which beats predicting no change (0.73 eV) only through one of the five. Two barriers calculated as 1.1 eV were measured as 0.16 and 0.30 eV, and one calculated as −0.54 eV as 0.15 eV. HSE06, which hadn't been chosen beforehand, did better on the same five, with 0.37 eV in a value and 0.16 eV in a change. The barrier for electrons did worse than predicting no change, with a mean error of 1.2 eV on six junctions, whose values were derived from valence offsets and gaps, or from tunnelling fits that their authors call underestimates (Kim et al., 2017 and 2019; Cho et al., 2021). Alloys and the gaps are unchecked.", "properties": {"barrier for holes": {"bar": "missed, with too few cases, an error in a change of 0.43 eV, against a bar of 0.35 and 0.73 for predicting no change, and an error in a value of 0.58 eV, against a bar of 0.17", "least_change_taken_as_resolved": "0.75 eV"}}, "failed": {"barrier for electrons": "an error in a change of 0.83 eV, against a bar of 0.13 and 0.27 for predicting no change"}}, "warnings": "An alloy is one small ordered cell, the interfaces are undoped, and the atoms don't vibrate. Whether a layer could be grown, or would relax its strain, separate or take another structure, is untested. Each bulk layer keeps a centre of inversion, so a ferroelectric is calculated unpolarised. The superlattice's free planes can polarise. In five junctions with a titanate, barring their moves in the plane changed the r²SCAN line-up by up to 0.05 eV. Relaxed in the DFT code's r²SCAN, eleven alloys' lattice constants lay from 0.1% below to 0.8% above the interpolated ones, so an alloy's strains can be out by that much. Two B cations in equal amounts are in rock-salt order, whose gap may be far from a random alloy's. The layers share an AO plane at one interface and a BO₂ plane at the other, and the barriers are the mean of the two. Those planes leave no charge even where the cations' valences differ, so any electron gas is left out.", "definitions": "The barrier for electrons is the second layer's conduction edge less the first's, and that for holes is the first's valence edge less the second's. Of the four methods, the last is the result, and the only one that the check against measurements speaks of. The substrate only sets the lattice in the plane. Strain is positive under tension, against a lattice that in an alloy is interpolated linearly between calculated ones.", "barriers_from_the_first_layer_into_the_second_eV": {"r²SCAN": {"electrons": -0.727, "holes": 0.069}, "HSE06": {"electrons": -0.877, "holes": 0.057}, "dielectric-dependent hybrid": {"electrons": -0.902, "holes": -0.045}, "that hybrid with spin–orbit coupling": {"electrons": -1.048, "holes": -0.045}}, "calculated_alignment": "between straddling and staggered, as one barrier is under 0.1 eV", "layers": [{"material": "SrZr₀.₇₅Ti₀.₂₅O₃", "is_an_ordered_model_of_an_alloy": true, "strains_along_the_cell_vectors_in_the_plane_percent": [-1.59, -1.59], "principal_strains_in_the_plane_percent": [-1.59, -1.59], "strain_along_the_growth_percent": 1.84, "mean_bonds_A": {"Zr–O": 2.08, "Ti–O": 1.974}, "mean_B_O_B_angles_degrees": {"in the plane": 156.7, "across the plane": 169.5}, "electronic_permittivity_r2scan": 4.54, "share_of_exact_exchange": 0.22, "orbitals_of_the_edges_r2scan": {"valence": {"O 2p": 0.996}, "conduction": {"O 2p": 0.015, "Zr 4d": 0.266, "Ti 3d": 0.717}}, "gap_eV": {"r²SCAN": 3.277, "HSE06": 4.391, "dielectric-dependent hybrid": 4.861, "that hybrid with spin–orbit coupling": 4.86}, "structure_before_relaxing_A": {"symbols": ["O", "O", "O", "O", "O", "O", "O", "O", "O", "O", "O", "O", "Zr", "Zr", "Zr", "Ti", "Sr", "Sr", "Sr", "Sr"], "cell": [[5.649, 0.0, 0.0], [0.0, 5.649, 0.0], [0.0, 0.0, 8.196213]], "positions": [[1.271025, 1.553475, -0.204895], [4.095525, 1.271025, 0.204895], [1.553475, 4.377975, -0.204895], [4.377975, 4.095525, 0.204895], [0.282464, 0.0, 2.049053], [2.542036, 2.8245, 2.049053], [1.553475, 1.271025, 4.303001], [4.377975, 1.553475, 3.893212], [1.271025, 4.095525, 4.303001], [4.095525, 4.377975, 3.893212], [-0.282464, 0.0, 6.14716], [3.106964, 2.8245, 6.14716], [0.0, 0.0, 0.0], [2.8245, 2.8245, 0.0], [0.0, 0.0, 4.098107], [2.8245, 2.8245, 4.098107], [2.8245, 0.0, 2.049053], [0.0, 2.8245, 2.049053], [2.8245, 0.0, 6.14716], [0.0, 2.8245, 6.14716]]}, "structure_after_relaxing_A": {"symbols": ["O", "O", "O", "O", "O", "O", "O", "O", "O", "O", "O", "O", "Zr", "Zr", "Zr", "Ti", "Sr", "Sr", "Sr", "Sr"], "cell": [[5.649, 0.0, 0.0], [0.0, 5.649, 0.0], [0.016666, -0.029281, 8.267421]], "positions": [[1.075503, 1.739239, 8.091761], [3.872536, 1.050961, 0.005407], [1.79313, 4.568758, 8.262014], [4.590163, 3.88048, 0.17566], [0.144845, 0.135921, 2.077166], [2.698669, 2.695413, 2.135969], [1.661071, 1.246233, 4.303698], [4.401691, 1.643591, 4.126038], [1.263975, 3.976128, 4.141383], [4.004595, 4.373486, 3.963723], [5.520821, -0.165203, 6.190255], [2.966996, 2.924306, 6.131452], [-0.0, -0.0, 0.0], [2.8245, 2.8245, 0.0], [0.008333, -0.014641, 4.133711], [2.832833, 2.809859, 4.133711], [2.814135, 0.011779, 2.116527], [0.027057, 2.794157, 2.143453], [2.851531, -0.04106, 6.150894], [-0.010391, 2.825561, 6.123968]]}}, {"material": "KTaO₃", "is_an_ordered_model_of_an_alloy": false, "strains_along_the_cell_vectors_in_the_plane_percent": [0.11, 0.11], "principal_strains_in_the_plane_percent": [0.11, 0.11], "strain_along_the_growth_percent": -0.03, "mean_bonds_A": {"Ta–O": 1.996}, "mean_B_O_B_angles_degrees": {"in the plane": 180.0, "across the plane": 180.0}, "electronic_permittivity_r2scan": 4.91, "share_of_exact_exchange": 0.204, "orbitals_of_the_edges_r2scan": {"valence": {"O 2p": 1.0}, "conduction": {"Ta 5d": 1.0}}, "gap_eV": {"r²SCAN": 2.619, "HSE06": 3.571, "dielectric-dependent hybrid": 3.914, "that hybrid with spin–orbit coupling": 3.768}, "structure_before_relaxing_A": {"symbols": ["O", "O", "O", "O", "O", "O", "O", "O", "O", "O", "O", "O", "Ta", "Ta", "Ta", "Ta", "K", "K", "K", "K"], "cell": [[5.649, 0.0, 0.0], [0.0, 5.649, 0.0], [0.0, 0.0, 7.974913]], "positions": [[1.271025, 1.553475, -0.199383], [4.095525, 1.271025, 0.199383], [1.553475, 4.377975, -0.199383], [4.377975, 4.095525, 0.199383], [0.282436, 0.0, 1.993728], [2.542064, 2.8245, 1.993728], [1.271025, 1.553475, 4.18684], [4.095525, 1.271025, 3.788074], [1.553475, 4.377975, 4.18684], [4.377975, 4.095525, 3.788074], [-0.282436, 0.0, 5.981185], [3.106936, 2.8245, 5.981185], [0.0, 0.0, 0.0], [2.8245, 2.8245, 0.0], [0.0, 0.0, 3.987457], [2.8245, 2.8245, 3.987457], [2.8245, 0.0, 1.993728], [0.0, 2.8245, 1.993728], [2.8245, 0.0, 5.981185], [0.0, 2.8245, 5.981185]]}, "structure_after_relaxing_A": {"symbols": ["O", "O", "O", "O", "O", "O", "O", "O", "O", "O", "O", "O", "Ta", "Ta", "Ta", "Ta", "K", "K", "K", "K"], "cell": [[5.649, 0.0, 0.0], [0.0, 5.649, 0.0], [0.0, 0.0, 7.97728]], "positions": [[1.41225, 1.412257, 7.977248], [4.23675, 1.412243, 3.2e-05], [1.41225, 4.236757, 7.977248], [4.23675, 4.236743, 3.2e-05], [3.2e-05, -4.9e-05, 1.99432], [2.824468, 2.824451, 1.99432], [1.41225, 1.412257, 3.988672], [4.23675, 1.412243, 3.988608], [1.41225, 4.236757, 3.988672], [4.23675, 4.236743, 3.988608], [5.648968, 4.9e-05, 5.98296], [2.824532, 2.824549, 5.98296], [0.0, -0.0, 0.0], [2.8245, 2.8245, 0.0], [0.0, -0.0, 3.98864], [2.8245, 2.8245, 3.98864], [2.824524, -3.4e-05, 1.99432], [-2.4e-05, 2.824466, 1.99432], [2.824476, 3.4e-05, 5.98296], [2.4e-05, 2.824534, 5.98296]]}}], "superlattice": {"thicknesses_A": {"KTaO₃": 21.9, "SrZr₀.₇₅Ti₀.₂₅O₃": 26.9}, "atoms_held": [1, 3, 6, 8, 11, 14, 17, 20, 23, 26, 29, 31, 34, 36, 39, 42, 45, 48, 51, 53, 56, 59, 63, 66, 70, 73, 76, 79, 82, 85, 89, 92, 95, 98, 102, 105, 108, 111, 115, 118], "structure_before_relaxing_A": {"symbols": ["O", "O", "O", "O", "O", "O", "O", "O", "O", "O", "O", "O", "O", "O", "O", "O", "O", "O", "O", "O", "O", "O", "O", "O", "O", "O", "O", "O", "O", "O", "O", "O", "O", "Ta", "Ta", "Ta", "Ta", "Ta", "Ta", "Ta", "Ta", "Ta", "Ta", "Ta", "K", "K", "K", "K", "K", "K", "K", "K", "K", "K", "K", "O", "O", "O", "O", "O", "O", "O", "O", "O", "O", "O", "O", "O", "O", "O", "O", "O", "O", "O", "O", "O", "O", "O", "O", "O", "O", "O", "O", "O", "O", "O", "O", "O", "O", "O", "O", "O", "O", "O", "Zr", "Zr", "Zr", "Zr", "Zr", "Zr", "Zr", "Zr", "Zr", "Zr", "Ti", "Ti", "Ti", "Sr", "Sr", "Sr", "Sr", "Sr", "Sr", "Sr", "Sr", "Sr", "Sr", "Sr", "Sr", "Sr"], "cell": [[5.649, 0.0, 0.0], [0.0, 5.649, 0.0], [0.054165, -0.095163, 48.806638]], "positions": [[1.466415, 1.317094, 48.806606], [1.41225, 1.412257, 7.977248], [1.41225, 1.412257, 15.954528], [4.23675, 1.412243, 7.977312], [4.23675, 1.412243, 15.954592], [1.466415, 4.141594, 48.806606], [1.41225, 4.236757, 7.977248], [1.41225, 4.236757, 15.954528], [4.23675, 4.236743, 7.977312], [4.23675, 4.236743, 15.954592], [5.649032, -4.9e-05, 1.99432], [5.649032, -4.9e-05, 9.9716], [5.649032, -4.9e-05, 17.94888], [2.824468, 2.824451, 1.99432], [2.824468, 2.824451, 9.9716], [2.824468, 2.824451, 17.94888], [1.41225, 1.412257, 3.988672], [1.41225, 1.412257, 11.965952], [1.41225, 1.412257, 19.943232], [4.23675, 1.412243, 3.988608], [4.23675, 1.412243, 11.965888], [4.23675, 1.412243, 19.943168], [1.41225, 4.236757, 3.988672], [1.41225, 4.236757, 11.965952], [1.41225, 4.236757, 19.943232], [4.23675, 4.236743, 3.988608], [4.23675, 4.236743, 11.965888], [4.23675, 4.236743, 19.943168], [5.648968, 4.9e-05, 5.98296], [5.648968, 4.9e-05, 13.96024], [2.824532, 2.824549, 5.98296], [2.824532, 2.824549, 13.96024], [2.824532, 2.824549, 21.93752], [-0.0, -0.0, -0.0], [5.649, -0.0, 7.97728], [5.649, -0.0, 15.95456], [2.8245, 2.8245, 7.97728], [2.8245, 2.8245, 15.95456], [5.649, -0.0, 3.98864], [5.649, -0.0, 11.96592], [5.649, -0.0, 19.9432], [2.8245, 2.8245, 3.98864], [2.8245, 2.8245, 11.96592], [2.8245, 2.8245, 19.9432], [2.824524, -3.4e-05, 1.99432], [2.824524, -3.4e-05, 9.9716], [2.824524, -3.4e-05, 17.94888], [5.648976, 2.824466, 1.99432], [5.648976, 2.824466, 9.9716], [5.648976, 2.824466, 17.94888], [2.824476, 3.4e-05, 5.98296], [2.824476, 3.4e-05, 13.96024], [5.649024, 2.824534, 5.98296], [5.649024, 2.824534, 13.96024], [5.649024, 2.824534, 21.93752], [1.063004, 1.7612, 23.828715], [1.07967, 1.731919, 32.096136], [1.096336, 1.702638, 40.363557], [3.876703, 1.043641, 24.009782], [3.893369, 1.01436, 32.277203], [3.910035, 0.985079, 40.544624], [3.872536, 1.050961, 0.005407], [1.780631, 4.590719, 23.998968], [1.797297, 4.561438, 32.266389], [1.813963, 4.532157, 40.53381], [4.59433, 3.87316, 24.180035], [4.610996, 3.843879, 32.447456], [4.627662, 3.814598, 40.714877], [4.590163, 3.88048, 0.17566], [0.149012, 0.128601, 26.081541], [0.165678, 0.09932, 34.348962], [0.182344, 0.070039, 42.616383], [2.702836, 2.688093, 26.140344], [2.719502, 2.658812, 34.407765], [2.736168, 2.629531, 42.675186], [1.665238, 1.238913, 28.308073], [1.681904, 1.209632, 36.575494], [1.69857, 1.180351, 44.842915], [4.405858, 1.636271, 28.130413], [4.422524, 1.60699, 36.397834], [4.43919, 1.577709, 44.665255], [1.268142, 3.968808, 28.145758], [1.284808, 3.939527, 36.413179], [1.301474, 3.910246, 44.6806], [4.008762, 4.366166, 27.968098], [4.025428, 4.336885, 36.235519], [4.042094, 4.307604, 44.50294], [5.508322, 5.505758, 21.927209], [5.524988, 5.476477, 30.19463], [5.541654, 5.447196, 38.462051], [5.55832, 5.417915, 46.729472], [2.971163, 2.916986, 30.135827], [2.987829, 2.887705, 38.403248], [3.004495, 2.858424, 46.670669], [5.653167, -0.00732, 24.004375], [5.669833, -0.036601, 32.271796], [5.686499, -0.065882, 40.539217], [2.828667, 2.81718, 24.004375], [2.845333, 2.787899, 32.271796], [2.861999, 2.758618, 40.539217], [2.8245, 2.8245, -0.0], [5.6615, -0.021961, 28.138086], [5.678166, -0.051242, 36.405507], [5.694832, -0.080523, 44.672928], [2.837, 2.802539, 28.138086], [2.853666, 2.773258, 36.405507], [2.870332, 2.743977, 44.672928], [2.818302, 0.004459, 26.120902], [2.834968, -0.024822, 34.388323], [2.851634, -0.054103, 42.655744], [0.031224, 2.786837, 26.147828], [0.04789, 2.757556, 34.415249], [0.064556, 2.728275, 42.68267], [2.839032, -0.019099, 21.887848], [2.855698, -0.04838, 30.155269], [2.872364, 5.571339, 38.42269], [2.88903, 5.542058, 46.690111], [5.642776, 2.818241, 30.128343], [5.659442, 2.78896, 38.395764], [5.676108, 2.759679, 46.663185]]}, "structure_after_relaxing_A": {"symbols": ["O", "O", "O", "O", "O", "O", "O", "O", "O", "O", "O", "O", "O", "O", "O", "O", "O", "O", "O", "O", "O", "O", "O", "O", "O", "O", "O", "O", "O", "O", "O", "O", "O", "Ta", "Ta", "Ta", "Ta", "Ta", "Ta", "Ta", "Ta", "Ta", "Ta", "Ta", "K", "K", "K", "K", "K", "K", "K", "K", "K", "K", "K", "O", "O", "O", "O", "O", "O", "O", "O", "O", "O", "O", "O", "O", "O", "O", "O", "O", "O", "O", "O", "O", "O", "O", "O", "O", "O", "O", "O", "O", "O", "O", "O", "O", "O", "O", "O", "O", "O", "O", "Zr", "Zr", "Zr", "Zr", "Zr", "Zr", "Zr", "Zr", "Zr", "Zr", "Ti", "Ti", "Ti", "Sr", "Sr", "Sr", "Sr", "Sr", "Sr", "Sr", "Sr", "Sr", "Sr", "Sr", "Sr", "Sr"], "cell": [[5.649, 0.0, 0.0], [0.0, 5.649, 0.0], [0.054165, -0.095163, 48.806638]], "positions": [[1.256383, 1.445417, 48.569132], [1.41225, 1.412257, 7.977248], [1.409849, 1.412375, 15.945746], [4.23675, 1.412243, 7.977312], [4.236304, 1.412, 15.949162], [1.598707, 4.358219, 48.62802], [1.41225, 4.236757, 7.977248], [1.410747, 4.237181, 15.947694], [4.23675, 4.236743, 7.977312], [4.236749, 4.236203, 15.952692], [5.662762, 0.022496, 1.96094], [5.649032, -4.9e-05, 9.9716], [5.653122, 0.003839, 17.934114], [2.805047, 2.813903, 2.032845], [2.824468, 2.824451, 9.9716], [2.813888, 2.819137, 17.935787], [1.410438, 1.404813, 4.000859], [1.41225, 1.412257, 11.965952], [1.441307, 1.377597, 19.974674], [4.243832, 1.411208, 3.989715], [4.23675, 1.412243, 11.965888], [4.227161, 1.406449, 19.935954], [1.404015, 4.239914, 3.990287], [1.41225, 4.236757, 11.965952], [1.41159, 4.240767, 19.947696], [4.239035, 4.244796, 3.979328], [4.23675, 4.236743, 11.965888], [4.1975, 4.271723, 19.932638], [5.645781, -0.001397, 5.980588], [5.648968, 4.9e-05, 13.96024], [2.826084, 2.827662, 5.99375], [2.824532, 2.824549, 13.96024], [2.851472, 2.835955, 21.884379], [-0.008988, -0.002874, -0.010432], [5.649, 0.0, 7.97728], [5.651177, 0.00279, 15.942152], [2.8245, 2.8245, 7.97728], [2.825659, 2.826679, 15.95072], [5.647771, 0.004341, 4.003509], [5.649, 0.0, 11.96592], [5.656227, 0.007677, 19.927951], [2.82055, 2.826437, 3.974091], [2.8245, 2.8245, 11.96592], [2.835935, 2.83562, 19.9479], [2.826283, -0.003556, 2.000032], [2.824524, -3.4e-05, 9.9716], [2.825967, 0.003656, 17.914616], [5.647316, 2.823401, 2.001839], [5.648976, 2.824466, 9.9716], [5.651299, 2.827558, 17.931594], [2.824064, 0.000923, 5.98577], [2.824476, 3.4e-05, 13.96024], [5.647475, 2.826515, 5.985824], [5.649024, 2.824534, 13.96024], [5.646596, 2.835235, 21.981187], [1.099242, 1.724762, 24.092338], [1.07967, 1.731919, 32.096136], [1.096022, 1.70158, 40.378157], [3.889365, 1.061347, 23.980598], [3.893369, 1.01436, 32.277203], [3.908511, 0.983324, 40.545935], [4.097368, 1.202494, -0.172208], [1.769159, 4.58173, 23.950994], [1.797297, 4.561438, 32.266389], [1.815309, 4.533256, 40.531798], [4.528325, 3.946054, 24.26628], [4.610996, 3.843879, 32.447456], [4.633096, 3.80772, 40.694568], [4.453104, 4.094245, -0.110558], [0.120711, 0.058691, 26.101631], [0.165678, 0.09932, 34.348962], [0.15454, 0.041674, 42.617703], [2.744276, 2.728016, 26.17971], [2.719502, 2.658812, 34.407765], [2.756514, 2.66014, 42.668236], [1.669209, 1.237264, 28.297797], [1.681904, 1.209632, 36.575494], [1.722962, 1.150098, 44.777981], [4.41408, 1.644782, 28.148181], [4.422524, 1.60699, 36.397834], [4.455514, 1.592046, 44.659314], [1.263348, 3.963143, 28.177271], [1.284808, 3.939527, 36.413179], [1.275307, 3.888007, 44.676487], [3.991291, 4.384856, 28.021857], [4.025428, 4.336885, 36.235519], [4.02317, 4.326002, 44.55569], [5.610546, 5.62728, 21.872113], [5.532211, 5.48151, 30.20578], [5.541654, 5.447196, 38.462051], [5.623554, 5.499813, 46.745631], [2.970022, 2.903043, 30.14977], [2.987829, 2.887705, 38.403248], [2.939501, 2.811895, 46.632993], [5.658547, -0.002052, 24.025768], [5.669833, -0.036601, 32.271796], [5.683969, -0.069036, 40.537665], [2.822727, 2.816462, 24.087136], [2.845333, 2.787899, 32.271796], [2.864292, 2.760489, 40.529809], [2.820014, 2.826643, -0.063764], [5.661947, -0.018283, 28.151161], [5.678166, -0.051242, 36.405507], [5.693768, -0.083686, 44.675597], [2.840584, 2.814531, 28.169909], [2.853666, 2.773258, 36.405507], [2.864258, 2.734356, 44.654715], [2.82203, 0.002079, 26.117119], [2.834968, -0.024822, 34.388323], [2.852984, -0.062118, 42.654632], [0.023114, 2.800498, 26.183295], [0.04789, 2.757556, 34.415249], [0.065372, 2.72512, 42.671652], [2.828753, 0.014146, 21.949387], [2.854647, -0.041722, 30.157328], [2.872364, 5.571339, 38.42269], [2.882407, 5.53754, 46.675026], [5.640655, 2.821683, 30.141391], [5.659442, 2.78896, 38.395764], [5.687047, 2.738111, 46.671663]]}}, "run_times": ["r²SCAN relaxation of a strained layer in the DFT code, 4 runs (20 atoms): 31 to 98 s each on 16 vCPUs (AMD EPYC, Intel Xeon).", "r²SCAN bands and permittivity of a strained layer in the DFT code, 2 runs (20 atoms): 79 to 141 s each on 16 vCPUs (Intel Xeon).", "r²SCAN, HSE06, dielectric-dependent hybrid and spin–orbit levels of a strained layer in the DFT code, 2 runs (20 atoms): 150 to 176 s each on 16 vCPUs (Intel Xeon).", "r²SCAN relaxation of the superlattice (120 atoms): 410 s on 16 vCPUs (Intel Xeon)."]}